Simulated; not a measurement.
{"formula": "VCo5Ga4", "space_group": "P4/mmm", "property": "electric field gradients and quadrupole couplings", "method": {"name": "r²SCAN", "program": "dft", "known_error": "In our tests on 74 crystals, none a known magnet or with a U, 83 quadrupole couplings lay typically 10% from the measured ones, but small ones can be far off, and in four salts with nearly degenerate d orbitals Fe's Mössbauer splittings were mostly 1.6 to 3 times too large."}, "notes": ["The gradients are for atoms at rest. Vzz is the tensor's principal value of largest size. A coupling is the size of eQVzz/h, for the isotope's tabulated quadrupole moment Q (Stone, IAEA, INDC(NDS)-0833, 2021). A site's number counts its element's sites in the structure's order.", "The gradients are those of the magnetic state, whose order, uneven filling of the orbitals or slight distortion can give a site a gradient or an asymmetry that the structure's symmetry forbids. Where it makes a site's atoms differ, the largest is given. An NQR line leaves out the hyperfine field of that order, which would split it.", "The remaining notes are on the crystal's structure and ground state.", "r²SCAN puts the magnetic metals Cr, Fe and Co too low in energy beside many of their compounds, so one that has been made can seem unstable, most of all where that element is among its competing phases.", "r²SCAN can give a metal moments that are too large, or that the real one lacks, and can choose the wrong order."], "caution": "Some of these results are doubtful; see the notes after them.", "values": {"sites": {"V": {"Vzz_1e21_V_per_m2": 3.08, "asymmetry": 0.05, "isotope": "51V", "quadrupole_coupling_size_MHz": 3.87, "highest_NQR_line_MHz": 0.828}, "Co1": {"Vzz_1e21_V_per_m2": -0.79, "asymmetry": 0.95, "isotope": "59Co", "quadrupole_coupling_size_MHz": 8.07, "highest_NQR_line_MHz": 1.56}, "Co2": {"Vzz_1e21_V_per_m2": -1.74, "asymmetry": 0.73, "isotope": "59Co", "quadrupole_coupling_size_MHz": 17.7, "highest_NQR_line_MHz": 3.58}, "Co3": {"Vzz_1e21_V_per_m2": -1.07, "asymmetry": 0.15, "isotope": "59Co", "quadrupole_coupling_size_MHz": 10.8, "highest_NQR_line_MHz": 2.31}, "Ga1": {"Vzz_1e21_V_per_m2": -2.64, "asymmetry": 0.47, "Vzz_axis": "along c", "isotope": "69Ga", "quadrupole_coupling_size_MHz": 10.9, "highest_NQR_line_MHz": 5.65}, "Ga2": {"Vzz_1e21_V_per_m2": 0.67, "asymmetry": 0.35, "Vzz_axis": "at right angles to c", "isotope": "69Ga", "quadrupole_coupling_size_MHz": 2.76, "highest_NQR_line_MHz": 1.41}}}, "structure": {"cell": {"a": 2.858, "c": 14.416}, "sites": [["V", "1a", 0, 0, 0], ["Co", "1d", 0.5, 0.5, 0.5], ["Co", "2h", 0.5, 0.5, 0.0974], ["Co", "2h", 0.5, 0.5, 0.301], ["Ga", "2g", 0, 0, 0.2009], ["Ga", "2g", 0, 0, 0.4004]], "relaxed_in": "r²SCAN", "starting_structure": "a calculated one from the Alexandria database"}, "ground_state": {"method": "r²SCAN", "program": "dft", "energy_above_hull_meV_per_atom": 43, "magnetic_order": "antiferromagnetic"}, "notes_on_the_results": {"notes": ["By Löwdin's projections, Ga1's p orbital along the axis of Vzz holds 0.93 electrons, and the two across it 0.82 each on average; Ga2's p orbital along the axis of Vzz holds 0.80 electrons, and the two across it 0.82 each on average. These counts move charge from anions to cations, so they compare only between sites with like neighbours, and to about 0.03 electron. In our tests an imbalance of under 0.2 electron followed the gradient poorly.", "At V, Co1, Co2 and Co3, a coarser mesh of k-points may change the gradient by up to a quarter, or by 0.04 × 10²¹ V/m² where it is small.", "Where the asymmetry is near 1, Vzz's sign and axis say little.", "The remaining notes are on the crystal's structure and ground state.", "In its magnetic order, a distortion strains the crystal by up to 1.4%, which is averaged out in the structure that is given."]}, "run_times": {"this_property": ["r²SCAN single point with electric field gradients, 2 runs (20 atoms, spin-polarised): 88 s (360 k-points) and 3.6 min (880 k-points) on 16 vCPUs (AMD EPYC).", "r²SCAN single point (20 atoms, 392 k-points, spin-polarised): 2.9 min on 16 vCPUs (AMD EPYC).", "Together these used 2.1 vCPU-hours."]}}